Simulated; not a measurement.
{"formula": "BaClF", "space_group": "P4/nmm", "property": "relaxed structure and ground state", "method": {"name": "r²SCAN+rVV10", "program": "dft", "in_general": "The crystal is relaxed with density functional theory in a plane-wave PAW code, using r²SCAN+rVV10, with spin. That is r²SCAN, a meta-GGA functional, with the nonlocal rVV10 term for dispersion forces. DFT starts from a learned potential's guess (PET-MAD or PET-OMat) where that lies near the starting structure, and from the starting structure too where the guess goes far. A few collinear magnetic orders are tried wherever a moment survives, and the relaxation keeps the starting symmetry unless such an order lowers it. All this is at 0 K, for perfectly ordered crystals, without zero-point energy, spin–orbit coupling or a Hubbard U."}, "structure": {"origin_choice": 2, "cell": {"a": 4.375, "c": 7.189}, "sites": [["Ba", "2c", 0.25, 0.25, 0.2048], ["Cl", "2c", 0.25, 0.25, 0.6496], ["F", "2a", 0.75, 0.25, 0]], "relaxed_in": "r²SCAN+rVV10", "starting_structure": "a measured one from the Crystallography Open Database", "before_relaxation": {"space_group": "P4/nmm", "origin_choice": 2, "cell": {"a": 4.394, "c": 7.225}, "sites": [["Ba", "2c", 0.25, 0.25, 0.2049], ["Cl", "2c", 0.25, 0.25, 0.6472], ["F", "2a", 0.75, 0.25, 0]]}}, "values": {"volume_Å3_per_atom": 22.94, "density_g_per_cm3": 4.63, "formation_energy_eV_per_atom": -3.708, "cohesive_energy_eV_per_atom": 5.18, "band_gap_eV": 5.86, "least_direct_gap_eV": 5.86, "magnetic_order": "none"}, "measured": ["Measured at an unlisted temperature: a = 4.394 Å and c = 7.225 Å (Sauvage, Acta Crystallographica B, 1974; COD 9013891). The relaxed volume is 1.4% smaller. In the measured cell, the relaxed fractional coordinates put every atom within 0.02 Å of its measured place."], "notes_on_the_results": {"notes": ["Relaxed BaClF: space group P4/nmm, 6 atoms in the primitive cell, 22.94 Å³ per atom, 4.63 g/cm³", "Neighbours: Ba has 4 F at 2.64 Å and 5 Cl (1 at 3.20 and 4 at 3.27 Å) [1 more Cl at 3.99 Å]. Cl has 5 Ba (1 at 3.20 and 4 at 3.27 Å). F has 4 Ba at 2.64 Å.", "Formation energy: −3.708 eV per atom, from bcc Ba (space group Im-3m), Cl₂ molecules and F₂ molecules.", "Magnetism: no moments survive from a start with parallel spins.", "Band gap (r²SCAN+rVV10): 5.86 eV, direct, at Γ."]}, "run_times": {"this_calculation": ["r²SCAN+rVV10 single point, 2 runs (6 atoms): 4 s (294 k-points) and 29 s (64 k-points, spin-polarised) on 4 vCPUs (Intel Xeon).", "r²SCAN+rVV10 relaxation (6 atoms, 64 k-points, 6 steps): 46 s on 4 vCPUs (AMD EPYC 7R43).", "r²SCAN+rVV10 single point with band energies, 2 runs (6 atoms, 64 k-points): 3 s (bands at 3 k-points) and 4 s (bands at 63 k-points) on 4 vCPUs.", "Together these used 5.7 vCPU-minutes."]}}